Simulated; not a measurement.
{"formula": "La5Pd2Au", "space_group": "I4/mcm", "property": "magnetic moments under pressure", "method": {"name": "r²SCAN, from cells of slightly less and more volume with the shape and atoms relaxed, at 0 K", "program": "dft", "known_error": "In our tests of r²SCAN on three strongly magnetic metals, the net moment's fall with pressure was within 12% of the measured one in two of them, but three times too small in YFe₂, and in 29 crystals whose d ln m/d ln V was 1 or more, another meta-GGA found no magnetic order in half, and typically differed by a factor of two in the rest."}, "notes": ["The values leave out spin–orbit coupling."], "caution": "The crystal's structure or ground state is in some doubt; see the notes after the results.", "structure": {"cell": {"a": 8.227, "c": 13.425}, "sites": [["La", "4c", 0, 0, 0], ["La", "16l", 0.1625, 0.6625, 0.1446], ["Pd", "8h", 0.3727, 0.8727, 0], ["Au", "4a", 0, 0, 0.25]], "relaxed_in": "r²SCAN", "starting_structure": "a calculated one from the Alexandria database"}, "values": {"log_moment_slope_with_log_volume": 2.53, "hydrostatic_bulk_modulus_GPa": 48.8}, "ground_state": {"method": "r²SCAN", "program": "dft", "energy_above_hull_meV_per_atom": 41, "magnetic_order": "ferromagnetic"}, "notes_on_the_results": {"notes": ["With 2% less and more volume (steps of 0.02 in ln V), and the shape and atoms relaxed, in the same magnetic order, the pressure changes by +1.00 and −0.95 GPa, which is a bulk modulus of 48.8 GPa. Each 1% of volume changes a by 0.20% and c by 0.60%.", "The integral of the spin density's size, which is 0.24 μB per atom, changes by −6.16% when squeezed and by +3.96% when stretched, so d ln m/d ln V is 2.53. The net moment changes by −0.112 and +0.083 μB per formula unit.", "The remaining notes are on the crystal's structure and ground state.", "DFT often gives a metal weak moments that the real one lacks, so this one's may not be real."]}, "run_times": {"this_property": ["r²SCAN relaxation in a fixed cell, 7 runs (16 atoms, 200 k-points, spin-polarised): from 47 s to 2.3 min (both of those: 3 steps) on 16 vCPUs, summing to 9.7 min."]}}